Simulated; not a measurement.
{"step": "Ir(acac)2* + O* → Ir(acac)* + CH3C(O)2CHC(CH3)O*", "abbreviations": {"acac": "acetylacetonate, C5H7O2"}, "face": "Ir(211)", "about": "Part of a network of reactions for the thermal atomic layer deposition of Ir on itself. The slab was cut from the crystal at rev-vdW-DF2's lattice (a = 3.859 Å), and is 8.5 Å thick, with its lowest 50% of atoms held. It has (111) terraces three atoms wide, between (100) steps. In rev-vdW-DF2's tests of this slab with Cl, CO and an adatom, a finer k-mesh than the energies' moved an energy of adsorption by up to 0.008 eV (0.4%), a wider cell (where the site was the same) by 0.009 eV (0.5%), and more held layers by 0.02 eV (1.2%), where the percentages are of those energies' mean size.", "method": "Plane-wave PAW DFT in our DFT code. rev-vdW-DF2 made the structures and vibrations, from starts that learned potentials proposed, and r²SCAN+rVV10, optB88-vdW and RPBE are single points on those structures. optB88-vdW is close kin to rev-vdW-DF2, so their agreement shows little, and RPBE has no dispersion, so it binds large fragments too weakly. A star marks what is adsorbed. Each fragment is alone in its cell on a clean face, where a film that grows is crowded and rough. Energies are electronic, with no zero-point energy unless they say so. The slab is Ir120, with its lowest 60 atoms held, in a cell of 1.82 nm² by 27.5 Å, with a dipole correction. Its k-mesh is 2×2 shifted for structures and 2×2 shifted for energies, which are extrapolated from a Gaussian smearing of 0.2 eV. Each energy had a search for lower electronic states. rev-vdW-DF2's also tested for a magnet, and the other methods have spin only where it found one. Wavenumbers are with the slab held still, so by the reduced mass the stretch of a bond to one of its atoms is too low, by up to about half where that atom is much the lighter. Reactants and products are each at their lowest found, and apart, from runs that aren't among those timed here. Atoms count as bonded within 1.22 times the sum of their covalent radii plus 0.1 Å, and hollows of different stacking aren't told apart.", "search": "The learned potential PET-MAD began 32 scans, and refined the lowest, which it also tried at 24 other places. Another learned potential climbed from 32 copies of the lowest tops. A second search began from a low pose of Ir(acac)2* that DFT had relaxed. DFT tried 2 of the lowest paths, and a lower one may exist. Moves between sites and conformers are taken to be faster than the step. One calculator jumped between all these structures, which is the likely cause of any warning on its trajectory's energy.", "known_errors": ["Against 15 barriers of small molecules on Ru, Rh, Ir and NiAl, derived from measurements (three are those of functionals that match molecular beams, one of them RPBE), the mean absolute error was 0.41 eV (46% of the mean size) in rev-vdW-DF2, 0.50 (55%) in r²SCAN+rVV10, 0.35 (39%) in optB88-vdW and 0.16 (18%) in RPBE. On average rev-vdW-DF2 put the 7 from the gas 0.56 eV (77%) too low, the 5 splittings on the surface 0.29 eV (31%) too low and the 3 recombinations 0.28 eV (22%) too high. In rev-vdW-DF2, 29 differences between them of over 0.2 eV (0.87 on average) were 58% off, and 86% had the right sign. So rev-vdW-DF2 missed our pass mark (0.2 eV and 25%, with differences under 50% off and 85% right in sign). RPBE met it. Trends between faces are barely tested. No measured case had a halogen, a precursor or a large ligand, or was on Mo or a silicide.", "In all 26 whole reactions that were checked against tabulated enthalpies (of metal halides, carbonyls and RuO₄), all four methods put the way from the gaseous precursor to the film too far uphill, by a mean 1.6 to 1.9 eV a molecule (47% to 57% of the mean size). Their spread doesn't show this error, and how it's shared among the steps is unknown.", "A random 162 steps were searched again on PET-MAD alone, about three times as hard and from another seed. In rev-vdW-DF2 its top was over 0.1 eV lower (about 14% of a typical barrier) in 24, and that much higher in 11. Only 10 of the lower ones were converged saddles that lead to the products, and those were at most 0.5 eV lower.", "As a test of the program alone, VASP made r²SCAN+rVV10 single points on the same structures for 1099 steps of smaller fragments without spin. Its barriers differed from our DFT code's by a mean 0.004 eV (0.6% of their mean size), and by at most 0.03."], "outcome": "The top is a saddle that was converged on DFT's forces, with a negative curvature along its mode. DFT relaxations from its two sides gave the structures before and after it. Those could stop at 0.05 eV/Å, so either may be a shelf and no true minimum.", "reaction_energy_eV": {"rev-vdW-DF2": 0.73, "r²SCAN+rVV10": 0.8, "optB88-vdW": 0.79, "RPBE": 0.6, "range": "0.20 eV, 27% of their mean size (0.07 eV without RPBE)", "signs": "agree"}, "in_rev-vdW-DF2": {"apart": {"Ir(acac)2*": "Ir to 5 Ir; C to 1 Ir (×4); O to 1 Ir (×2)", "O*": "O to 2 Ir", "Ir(acac)*": "Ir to 5 Ir; C to 1 Ir (×2); O to 1 Ir", "CH3C(O)2CHC(CH3)O*": "C to 1 Ir (×2); O to 1 Ir (×3)"}, "along_the_path": {"before": {"eV_against_the_top_on_the_structures_mesh": -0.83, "parting_Ir1–O7_Å": 1.96, "forming_C10–O30_Å": 3.64, "bonded": "Ir to 5 Ir; C to 1 Ir (×4); O to 1 Ir (×2); O to 2 Ir"}, "top": {"eV_against_the_top_on_the_structures_mesh": 0.0, "parting_Ir1–O7_Å": 2.36, "forming_C10–O30_Å": 1.97, "bonded": "Ir to 5 Ir; C to 1 Ir (×3); O to 1 Ir (×2); O to 2 Ir"}, "after": {"eV_against_the_top_on_the_structures_mesh": -0.33, "parting_Ir1–O7_Å": 3.21, "forming_C10–O30_Å": 1.47, "bonded": "Ir to 5 Ir; O to 1 Ir (×3); C to 1 Ir (×3); O to 2 Ir"}}, "at_the_top": {"bonds_to_the_slab_Å": {"Ir1–Ir(s)": [2.55, 2.58, 2.63, 2.66, 2.77], "C8–Ir(s)": [2.14], "O15–Ir(s)": [2.13], "C22–Ir(s)": [2.18], "C24–Ir(s)": [2.28], "O29–Ir(s)": [2.04], "O30–Ir(s)": [1.98, 2.06]}, "own_bonds_Å": {"C2–C6": 1.52, "C6–O7": 1.26, "C6–C8": 1.5, "C8–C10": 1.54, "C10–C11": 1.52, "C10–O15": 1.28, "C16–C20": 1.5, "Ir1–O21": 2.15, "C20–O21": 1.26, "C20–C22": 1.47, "C22–C24": 1.46, "C24–C25": 1.5, "C24–O29": 1.33}, "bader_charge_e": -1.31, "bader_charges_e": {"Ir1": 0.38, "C2": -0.0, "C6": 0.83, "O7": -1.09, "C8": -0.14, "C10": 0.92, "C11": 0.03, "O15": -1.09, "C16": -0.0, "C20": 0.85, "O21": -1.1, "C22": -0.13, "C24": 0.59, "C25": 0.03, "O29": -1.0, "O30": -0.78}, "work_function_eV": {"clean": 5.53, "with_it": 4.62}, "d_band_centre_of_the_bonded_atoms_when_clean_eV": -2.08, "largest_move_of_a_slab_atom_Å": 0.14, "wavenumbers_cm-1": "203i 73 76 88 99 107 110 116 130 133 148 149 151 159 169 173 193 195 202 206 225 234 268 271 278 296 358 367 369 403 420 465 474 521 543 553 593 599 612 629 773 813 859 860 890 934 957 958 975 982 987 988 998 999 1098 1136 1139 1176 1246 1266 1326 1329 1335 1344 1358 1382 1397 1398 1404 1408 1421 1424 1426 1428 1469 1483 2912 2921 2924 2927 2937 2980 2993 2998 3006 3030 3038 3038 3039 3051"}}, "notes": ["Whatever has over nine atoms other than H is in a wider cell than the rest. Each energy is taken against its own cell's clean slab."], "run_times": ["a search for a fragment's poses with the learned potential PET-MAD (149 atoms): 2,235 s on 16 vCPUs (Intel Xeon).", "a search for a step's saddles with the learned potential PET-MAD, 2 runs (150 atoms): 4,498 to 6,395 s each on 16 vCPUs (AMD EPYC, Intel Xeon).", "rev-vdW-DF2 search for a saddle and its ends in our DFT code, with the learned potential PET-MAD choosing the steps, 2 runs (150 atoms): 3,799 to 11,749 s each on 16 vCPUs (AMD EPYC).", "rev-vdW-DF2 relaxation of a slab in our DFT code (120 atoms): 117 s on 16 vCPUs (AMD EPYC).", "rev-vdW-DF2 single point on a slab in our DFT code, with a search for lower electronic states, 3 runs (120 to 150 atoms): 104 to 699 s each on 16 vCPUs (AMD EPYC, Intel Xeon).", "r²SCAN+rVV10 single point on a slab in our DFT code, with a search for lower electronic states, 2 runs (120 to 150 atoms): 311 to 506 s each on 16 vCPUs (AMD EPYC, Intel Xeon).", "optB88-vdW single point on a slab in our DFT code, with a search for lower electronic states, 2 runs (120 to 150 atoms): 120 to 151 s each on 16 vCPUs (AMD EPYC).", "RPBE single point on a slab in our DFT code, with a search for lower electronic states, 2 runs (120 to 150 atoms): 76 to 103 s each on 16 vCPUs (AMD EPYC).", "searches for saddles and their ends with a learned potential, and not DFT (150 atoms): 39 s on one shared H100.", "rev-vdW-DF2 relaxation of a held top in our DFT code, with the learned potential PET-MAD choosing the steps (150 atoms): 251 s on 16 vCPUs (Intel Xeon).", "rev-vdW-DF2 force constants of an adsorbate by finite differences in our DFT code, 5 runs (150 atoms): 1,608 to 3,791 s each on 16 vCPUs (AMD EPYC, Intel Xeon)."]}